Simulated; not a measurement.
{"guest": "Ru", "face": "CoSi(100)", "about": "Ru in place of Co, from the face inwards. That bears on whether it gathers at the face of a growing film of CoSi, or is buried in it. The face was cut from the crystal with a = 4.42 Å, with Co and Si outermost. In r²SCAN+rVV10 a thinner clean slab has a lower magnetic state, which isn't used.", "method": "Plane-wave PAW DFT in VASP 6.6.1, with its usual datasets at 450 eV. rev-vdW-DF2 made the structures, from the proposals of the learned potential PET-MAD. RPBE, BEEF-vdW and r²SCAN+rVV10 are single points on those, with all lengths scaled to each one's own lattice. The face is an ideal one, in a small cell with no other defect, and energies are electronic unless they say otherwise. The slab is Co40Si40, 9.7 Å thick with its lowest 24 atoms held, in a cell of 0.78 nm² by 23.3 Å. Its k-mesh is 3×3 for structures and 4×4 shifted for energies, which are extrapolated from a Gaussian smearing of 0.2 eV, and have a dipole correction. The slab's runs have no spin, and each state was tested for a magnet from one start in rev-vdW-DF2. Against rev-vdW-DF2's, lengths are +0.9% in RPBE, +0.3% in BEEF-vdW, -0.9% in r²SCAN+rVV10. The guest is counted from solid Ru, and the atom that it replaces from ferromagnetic solid Co, which needn't be in equilibrium with this compound.", "search": "One Co atom was replaced in each of 4 of its planes. At each site, PET-MAD relaxed 32 starts up to 1.5 Å off the site, and DFT the lowest one or two that stayed within 2.4 Å of it and left the other atoms on theirs. Any structure in which whole planes of the film had slid was set aside, even if lower, since these values are for the unfaulted film. The guest may be lower between the atoms, on top of the face, or where a neighbour has filled the site, none of which is sought here, and nor is any barrier.", "known_errors": ["Our check against measurements, mostly quoted ones, had only lone atoms in pure metals, with no halogen and only two on a lattice site. It added the interstitials' zero-point energies. For the deepest H's energy against the enthalpy of solution in the bulk, in 14 cases (H), rev-vdW-DF2 was off by a mean 0.11 eV (24% of their mean size), and by 21% in the changes between them, which met our mark. The first figure is 42% in RPBE, 52% in BEEF-vdW and 23% in r²SCAN+rVV10. For the face's state against the deepest, beside the enthalpy of segregation, in 15 cases (C, S, Si and H), rev-vdW-DF2 was off by a mean 0.29 eV (23% of their mean size), and by 56% in the changes between them, which missed our mark. The first figure is 25% in RPBE, 25% in BEEF-vdW and 30% in r²SCAN+rVV10. Those on a lattice site were off by 0.70 eV (50%) and 0.75 eV (79%), against measurements that we had marked beforehand as weak.", "In random samples, the differences between a case's states and tops moved by a mean 0.01 eV (1% of their mean size) and at most 0.10 eV, in 174 cases, with two more k-points each way in rev-vdW-DF2. Lone atoms' formation energies then moved by a mean 0.01 eV (1% of their mean size) and at most 0.14 eV, in 171 cases. The Bader charges' grid wasn't tested.", "Our DFT code, a second code with its own datasets, differed on the energies between states and tops by a mean 0.02 eV (1% of their mean size) and at most 0.14 eV, in 122 cases, and in r²SCAN+rVV10 by a mean 0.02 eV (1% of their mean size) and at most 0.15 eV, in 122 cases. It didn't repeat the formation energies.", "On lattice sites, a larger slab moved those differences in rev-vdW-DF2 by a mean 0.11 eV (13% of their mean size) and at most 0.53 eV, in 18 cases, and the formation energies by a mean 0.09 eV (5% of their mean size) and at most 0.59 eV, in 20 cases.", "Between the atoms, a larger slab moved those differences in rev-vdW-DF2 by a mean 0.08 eV (4% of their mean size) and at most 0.37 eV, in 9 cases, and the formation energies by a mean 0.05 eV (4% of their mean size) and at most 0.20 eV, in 9 cases.", "With three times the starts, on the same potential, 1 of 119 states and 1 of 15 tops were new or over 0.05 eV lower."], "sites": [{"site_under_the_outermost_atoms_Å": 0.1, "the_guest_lies": "in the site", "formation_energy_eV": {"rev-vdW-DF2": 0.05, "RPBE": -0.09, "BEEF-vdW": -0.11, "r²SCAN+rVV10": -0.27, "range": "0.32 eV, 246% of their mean size", "signs": "differ"}, "energy_over_that_at_4.3_Å_eV": {"rev-vdW-DF2": -0.3, "RPBE": -0.31, "BEEF-vdW": -0.37, "r²SCAN+rVV10": -0.45, "range": "0.15 eV, 42% of their mean size", "signs": "agree"}, "in_rev-vdW-DF2": {"move_off_the_site_Å": 0.21, "height_over_the_clean_face's_outermost_atoms_Å": 0.15, "nearest_neighbours_Å": {"Si": [2.38, 2.39, 2.41, 2.41, 2.44], "Co": [2.76, 2.83, 2.86]}, "bader_charge_e": -0.84, "largest_move_of_a_film_atom_Å": 0.08, "it_and_its_neighbours_Å": "Ru 0.00 0.00 0.15; Si -2.22 -0.07 -0.68; Si 2.23 -0.06 -0.70; Si 0.77 2.28 0.01; Si 0.78 -2.28 0.02; Si -0.01 -0.89 -2.12; Co 0.86 1.28 -2.14; Co -1.42 2.22 -0.88; Co -1.41 -2.27 -0.87"}}, {"site_under_the_outermost_atoms_Å": 0.9, "the_guest_lies": "in the site", "formation_energy_eV": {"rev-vdW-DF2": -0.01, "RPBE": -0.12, "BEEF-vdW": -0.09, "r²SCAN+rVV10": -0.25, "range": "0.24 eV, 204% of their mean size", "signs": "too near zero to tell"}, "energy_over_that_at_4.3_Å_eV": {"rev-vdW-DF2": -0.36, "RPBE": -0.35, "BEEF-vdW": -0.36, "r²SCAN+rVV10": -0.43, "range": "0.08 eV, 21% of their mean size", "signs": "agree"}, "in_rev-vdW-DF2": {"move_off_the_site_Å": 0.08, "height_over_the_clean_face's_outermost_atoms_Å": -0.78, "nearest_neighbours_Å": {"Si": [2.38, 2.39, 2.39, 2.4, 2.46, 2.47], "Co": [2.73, 2.74, 2.76, 2.76, 2.82]}, "bader_charge_e": -0.88, "largest_move_of_a_film_atom_Å": 0.1, "it_and_its_neighbours_Å": "Ru 0.00 0.00 -0.78; Si 2.24 0.01 0.04; Si -0.02 -0.91 -2.99; Si 1.40 1.35 -2.17; Si -0.85 2.23 -0.58; Si -2.31 0.03 0.04; Si -0.85 -2.31 -0.61; Co -2.17 -0.94 -2.16; Co 1.39 -2.24 -0.04; Co 1.40 2.25 -0.04; Co -0.91 1.27 -3.06; Co 2.28 -0.94 -2.15"}}, {"site_under_the_outermost_atoms_Å": 3.0, "the_guest_lies": "in the site", "formation_energy_eV": {"rev-vdW-DF2": 0.25, "RPBE": 0.14, "BEEF-vdW": 0.17, "r²SCAN+rVV10": 0.06, "range": "0.19 eV, 123% of their mean size", "signs": "agree"}, "energy_over_that_at_4.3_Å_eV": {"rev-vdW-DF2": -0.1, "RPBE": -0.09, "BEEF-vdW": -0.1, "r²SCAN+rVV10": -0.12, "range": "0.03 eV, 29% of their mean size", "signs": "agree"}, "in_rev-vdW-DF2": {"move_off_the_site_Å": 0.03, "height_over_the_clean_face's_outermost_atoms_Å": -3.03, "nearest_neighbours_Å": {"Si": [2.36, 2.38, 2.39, 2.39, 2.49, 2.49, 2.63], "Co": [2.7, 2.73, 2.74, 2.75, 2.75, 2.78]}, "bader_charge_e": -1.0, "largest_move_of_a_film_atom_Å": 0.09, "it_and_its_neighbours_Å": "Ru 0.00 0.00 -3.03; Si -1.35 -1.36 -4.41; Si -2.20 0.10 -2.12; Si 0.10 0.91 -5.24; Si 0.93 -2.20 -2.93; Si 0.92 2.31 -2.96; Si 2.32 0.07 -2.14; Si 0.06 0.92 -0.56; Co -1.26 -2.20 -2.10; Co 0.91 -1.28 -0.80; Co -2.21 0.97 -4.34; Co -1.27 2.27 -2.12; Co 0.98 -1.28 -5.27; Co 2.26 0.95 -4.35"}}, {"site_under_the_outermost_atoms_Å": 4.3, "the_guest_lies": "in the site", "formation_energy_eV": {"rev-vdW-DF2": 0.35, "RPBE": 0.23, "BEEF-vdW": 0.27, "r²SCAN+rVV10": 0.18, "range": "0.17 eV, 66% of their mean size", "signs": "agree"}, "in_rev-vdW-DF2": {"move_off_the_site_Å": 0.05, "height_over_the_clean_face's_outermost_atoms_Å": -4.3, "nearest_neighbours_Å": {"Si": [2.37, 2.37, 2.38, 2.39, 2.48, 2.49, 2.5], "Co": [2.73, 2.74, 2.75, 2.76, 2.76, 2.77]}, "bader_charge_e": -1.05, "largest_move_of_a_film_atom_Å": 0.1, "it_and_its_neighbours_Å": "Ru 0.00 0.00 -4.30; Si -1.35 1.35 -2.91; Si -2.19 -0.10 -5.21; Si 0.92 2.20 -4.40; Si 0.10 -0.91 -2.08; Si 0.91 -2.31 -4.37; Si 2.31 -0.07 -5.20; Si 0.06 -0.90 -6.63; Co 0.98 1.30 -2.10; Co -1.28 2.22 -5.27; Co -2.23 -0.97 -3.01; Co -1.28 -2.25 -5.25; Co 2.24 -0.95 -3.00; Co 0.97 1.29 -6.55"}}], "doubts": ["Some of these results are doubtful; see the notes after them."], "notes_on_the_results": {"doubts": ["The clean slab may be a magnet, as its test with spin gave no usable energy."]}, "run_times": ["rev-vdW-DF2 single points on a crystal at several volumes in VASP, 3 runs (2 to 8 atoms): 370 to 525 s each on 16 vCPUs (AMD EPYC).", "RPBE single points on a crystal at several volumes in VASP, 3 runs (2 to 8 atoms): 45 to 93 s each on 16 vCPUs (AMD EPYC).", "BEEF-vdW single points on a crystal at several volumes in VASP, 3 runs (2 to 8 atoms): 384 to 598 s each on 16 vCPUs (AMD EPYC).", "r²SCAN+rVV10 single points on a crystal at several volumes in VASP, 3 runs (2 to 8 atoms): 132 to 354 s each on 16 vCPUs (AMD EPYC).", "a search with the learned potential PET-MAD, 5 runs (80 atoms): 53 to 114 s each on 16 vCPUs (AMD EPYC, Intel Xeon).", "rev-vdW-DF2 relaxation of a slab in VASP, with the learned potential PET-MAD choosing the steps, 6 runs (80 atoms): 978 to 1,306 s each on 16 vCPUs (AMD EPYC).", "rev-vdW-DF2 single point on a slab in VASP, with Bader's charges by critic2, 5 runs (80 atoms): 620 to 807 s each on 16 vCPUs (AMD EPYC, Intel Xeon).", "RPBE, BEEF-vdW and r²SCAN+rVV10 single points on a slab in VASP, 5 runs (80 atoms): 2,099 to 4,223 s each on 16 vCPUs (AMD EPYC).", "rev-vdW-DF2 test for spin in VASP, 5 runs (80 atoms): 2,468 to 12,352 s each on 16 vCPUs (AMD EPYC)."]}